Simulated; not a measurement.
{"formula": "ScZrB4", "space_group": "Immm", "property": "relaxed structure and formation energy", "method": {"name": "r²SCAN", "program": "dft", "known_error": "On alloys and other crystals with few anions or none in our tests, it missed measured formation enthalpies by 0.05 eV per atom and volumes by 1.5% on average. Its competing phases and elements may have used any of our builds. Put on one zero, their energies agreed within 0.13 meV per atom in nine of ten, but about one magnetic run in fifty ended in another state."}, "notes": ["A learned potential took the relaxation's first steps, and DFT finished it. No distortion of lower symmetry was looked for, except any that an order of spins or orbitals brings, so the crystal may be unstable against one.", "The hull is built from a list of measured and predicted phases of these elements, in the same method. Most of those were relaxed by a learned potential and then loosely by DFT, which in a few left the potential's cell as it was.", "In our tests the cohesive energies of 22 transition metals missed by 0.4 eV per atom on average, and a compound carries its elements' errors in proportion.", "The states at the Fermi level are averaged over about 0.1 eV.", "The formation energy is relative to hcp Sc (ferromagnetic in r²SCAN, unlike the real metal; the moments lower that metal by about 40 meV per Sc atom), ω-Zr (lower in r²SCAN than its usual form) and α-rhombohedral B."], "values": {"formation_energy_eV_per_atom": -0.99, "energy_above_hull_meV_per_atom": 2, "cohesive_energy_eV_per_atom": 6.74, "band_gap_eV": 0.0, "states_at_fermi_level_per_eV_per_atom": 0.19, "unenhanced_sommerfeld_coefficient_mJ_per_K2_per_mol_of_atoms": 0.45, "density_g_per_cm3": 4.88, "volume_Å3_per_atom": 10.17, "magnetic_order": "none", "dimensions_of_bonding": 3, "is_polar": false, "nearest_neighbours_Å": {"B–B": 1.82, "Sc–B": 2.53, "Zr–B": 2.54}, "neighbours": {"Sc": "12 B (8 at 2.53 and 4 at 2.54 Å), 2 Sc at 3.15 Å and 6 Zr (4 at 3.16 and 2 at 3.54 Å)", "Zr": "12 B at 2.54 Å, 2 Zr at 3.15 Å and 6 Sc (4 at 3.16 and 2 at 3.54 Å)", "B": "3 B at 1.82 Å, 3 Sc (2 at 2.53 and 1 at 2.54 Å) and 3 Zr at 2.54 Å"}, "lowest_mixture_of_other_formulas": [{"formula": "ScZr2B6", "space_group": "P6/mmm", "share_of_atoms": 0.75, "formation_energy_eV_per_atom": -1.022, "structure_is_from": "Alexandria"}, {"formula": "ScB2", "space_group": "P6/mmm", "share_of_atoms": 0.25, "formation_energy_eV_per_atom": -0.903, "structure_is_from": "the Materials Project"}], "energy_above_that_mixture_meV_per_atom": 2}, "structure": {"cell": {"a": 3.153, "b": 5.466, "c": 7.078}, "sites": [["Sc", "2a", 0, 0, 0], ["Zr", "2c", 0.5, 0.5, 0], ["B", "8l", 0, 0.3334, 0.2509]], "relaxed_in": "r²SCAN", "before_relaxation": {"source": "a calculated one from the Open Quantum Materials Database", "space_group": "Immm", "cell": {"a": 3.154, "b": 5.469, "c": 7.072}, "sites": [["Sc", "2a", 0, 0, 0], ["Zr", "2c", 0.5, 0.5, 0], ["B", "8l", 0, 0.3333, 0.2509]]}}, "notes_on_the_results": {"notes": ["Another structure of this formula, one from OQMD in space group P6/mmm, lies 6 meV per atom above the crystal.", "The relaxed crystal is itself among the listed phases, one from OQMD.", "No lower state came from starting with parallel spins."]}, "run_times": {"relaxation_and_ground_state": ["The learned potential PET-MAD, first guess at the structure, which DFT may not use (6 atoms): 11 s on 4 vCPUs (AMD EPYC).", "r²SCAN single point, 5 runs (6 atoms): from 6 s (576 k-points, light settings) to 11 s (1,536 k-points) on 4 vCPUs (AMD EPYC), summing to 40 s.", "r²SCAN relaxation (6 atoms, 720 k-points, 6 steps): 12 s on 4 vCPUs (AMD EPYC).", "r²SCAN single point with band energies (6 atoms, 720 k-points, bands at 573 k-points): 6 s on 16 vCPUs (AMD EPYC).", "Together these used 5.8 vCPU-minutes."]}}